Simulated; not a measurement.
{"formula": "NiRhO4", "space_group": "I4_1md", "property": "optical response and colour of a metal", "method": {"name": "r²SCAN+U (U = 2.4 eV on Ni)", "program": "dft", "known_error": "In our tests on 21 metals, its reflectance near 633 nm missed the measured one by 4 percentage points in the median, but by 19 to 28 in copper, TiN and AuAl₂, and in an earlier test by 38 in VN."}, "notes": ["The spectrum is that of independent particles, without local fields or spin–orbit coupling. The free electrons' damping isn't calculated, but taken as 0.1 eV. The transitions between bands are smeared by 0.1 eV, and their lifetimes, which would smooth peaks and dips, are left out.", "A reflectance is a flat surface's at normal incidence, and the colour is that of its mirror reflection in daylight. They and ε are means over polarisations. The film is free-standing and has that mean ε, and the sunlight is AM1.5G. The sphere is far smaller than the wavelength, and a value for a range is a mean over photon energy. The dip is the lowest clear local minimum from 390 to 750 nm, and its place is only rough.", "These are the figures of the magnetic order that is given, and can change much with that order. The plasma energy and colour can be far off if the moments are false.", "The lowest plasmon is taken as the first energy at which ε₁ rises through zero with an ε₂ under 2, or under 5 if that zero is sharp. The strongest peak of energy loss can lie far higher. Over 8 eV ε₁ often grazes zero, so the plasmon can be many eV wide, and another zero could have counted. Its energy hasn't been tested against measurement.", "The remaining notes are on the crystal's structure and ground state.", "r²SCAN+U can choose the wrong magnetic order, or give one to a crystal that really has none."], "caution": "The crystal's structure or ground state is in some doubt; see the notes after the results.", "structure": {"cell": {"a": 6.234, "c": 6.061}, "sites": [["Ni", "4a", 0, 0, 0], ["Rh", "4a", 0, 0, 0.4926], ["O", "8b", 0, 0.1958, 0.7437], ["O", "8b", 0, 0.197, 0.2452]], "relaxed_in": "r²SCAN+U (U = 2.4 eV on Ni)", "starting_structure": "a calculated one from the Alexandria database"}, "values": {"unscreened_plasma_energy_of_free_electrons_eV": 1.76, "least_unscreened_plasma_energy_over_polarisations_eV": 1.47, "polarisation_of_plasmon_and_onset": "across c", "lowest_plasmon_eV": 8.85, "interband_onset_eV": null, "reflectance_percent": {"450 nm": 23, "550 nm": 38, "633 nm": 43, "650 nm": 43}, "permittivity_at_633_nm": {"ε1": -0.87, "ε2": 9.3}, "dip_in_reflectance": {"wavelength_nm": 460, "reflectance_percent": 22}, "interband_ε2": {"0.5 eV": 71, "0.75 eV": 33, "1 eV": 18, "1.25 eV": 16, "1.5 eV": 16, "2 eV": 9.2, "3 eV": 5.6, "5 eV": 7.6}, "plasmonic_quality_−ε1/ε2_at_633_nm": 0.09, "colour_CIELAB": {"L*": 68, "a*": 2, "b*": 20, "C*": 20}, "sunlight_absorbed_by_an_opaque_piece_percent": 52, "daylight_through_a_10_nm_film_percent": 51, "width_of_hyperbolic_range_eV": 0.0, "absorption_of_a_small_sphere_in_water_um2_per_um3": {"400 to 700 nm": 25, "700 to 1350 nm": 10}, "mean_interband_ε2_from_800_to_2500_nm": 26}, "ground_state": {"method": "r²SCAN+U", "program": "dft", "energy_above_hull_meV_per_atom": 83, "magnetic_order": "ferromagnetic"}, "notes_on_the_results": {"notes": ["The free electrons' plasma energy is 1.76 eV (1.9 across c and 1.5 along c). The plasmon is given for light polarised across c, where the crystal conducts best. That polarisation's ε₁ first rises through zero at 2.28 eV, but with an ε₂ of 6.1 that is too damped to count as a plasmon. The lowest zero that is sharp, or has little loss, is the plasmon at 8.85 eV.", "Up to 8 eV, the mean ε₂ of the transitions between bands has a local peak of 7.5 at 5.1 eV. For light polarised across c, the ε₂ of the transitions between bands is already over 1 at 0.3 eV, the lowest energy that is looked at, so no onset is given. A clear window, in which it stays under 1 just above the plasmon, is looked for only where the plasmon lies under 5 eV.", "At 633 nm, depending on the polarisation, it reflects 40% across c and 48% along c, a contrast of 8 points.", "Between 0.5 and 5 eV, a small sphere of it in water absorbs with its most prominent peak at 2.36 eV, where its cross-section for each volume is 31 μm² per μm³ and ε is −1.3 + 6.0i for the polarisation that absorbs most. By 5 eV that cross-section has risen further, to 43. The sphere's plasmon needs ε₁ near −3.5 and a small ε₂.", "From 0.33 eV to 1.48 eV, ε₁ is negative for one polarisation and positive for another, and that is the widest of several such stretches. But to count as hyperbolic it has to be larger in size than ε₂ in both, and no such range is 0.05 eV wide. Within that stretch it comes nearest at 1.15 eV, where ε is −9.8 + 15i across c and 12 + 17i along c.", "The remaining notes are on the crystal's structure and ground state.", "The crystal comes out as a metal with its U, which suits insulators: a U favours moments, and an order of charges or orbitals that would open a gap can be missed."]}, "run_times": {"this_property": ["r²SCAN+U single point with independent-particle optics (12 atoms, 768 k-points, 384-point k-mesh for the optics, 122 bands, k·p interpolation between the k-points, spin-polarised): 62 s on 16 vCPUs (AMD EPYC)."]}}